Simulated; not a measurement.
{"film": "Mo", "face": "Mo(110)", "precursor": "Mo(CH2CHCHCH2)3", "co_reactants": ["(CH3)3CNH2"], "about": "A calculated cycle of thermal atomic layer deposition (ALD), in growth on one face of the film itself, so it says nothing of nucleation on another material. Its values are calculated, and use a measurement only where they say so. The precursor and the process may never have been tried, and volatility wasn't calculated. * marks an adsorbed species, (g) a gas and (s) a solid. Formulas show which atoms are joined, and no multiple bonds.", "caveat": "In rev-vdW-DF2's tests of this slab with Cl, CO and an adatom, a finer k-mesh than the energies' moved an energy of adsorption by up to 0.03 eV (1.5%), a wider cell (where the site was the same) by 0.02 eV (0.8%), and more held layers by 0.02 eV (0.9%), where the percentages are of those energies' mean size.", "series": ["Thermal ALD on Mo(110) with (CH3)3CNH2, in which the metal's precursor changes", "Thermal ALD on Mo(110) from Mo(CH2CHCHCH2)3, in which the co-reactant changes", "Thermal ALD from Mo(CH2CHCHCH2)3 and (CH3)3CNH2, in which the film or its face changes"], "conditions": "Mo(CH2CHCHCH2)3 at 10 Pa for 2 s, then (CH3)3CNH2 at 100 Pa for 10 s, each followed by 5 s in vacuum.", "method": {"slab": "The slab was cut from the crystal at rev-vdW-DF2's lattice (a = 3.149 Å), and is 6.7 Å thick, with its lowest 50% of atoms held.", "dft": "Plane-wave PAW DFT in our DFT code. Each adsorbed fragment and each step was calculated alone on a slab about 11 to 14 Å wide. Learned potentials proposed poses and paths, and rev-vdW-DF2 gave the structures and the adsorbates' harmonic vibrations. r²SCAN+rVV10, optB88-vdW and RPBE are single points on those. optB88-vdW is close kin to rev-vdW-DF2, so their agreement shows little. RPBE has no dispersion, and can leave a molecule unbound on those structures, which acts as a false barrier to its landing, so its kinetics means little for bulky precursors.", "network": "The steps were listed by rule: the loss of each ligand, the scissions of small fragments, chosen transfers of H and of ligands, and the ways to volatile products. A step outside that list may be faster. A metal complex or silane that any of our cycles doses is taken only in the pose in which it lands, even where a step makes it on the face. Some have a form that is lower by 0.2 to about 2 eV, so such a step can be far too slow. A larger ligand breaks down only by the one or two routes that a rough search with the learned potential PET-MAD found easiest, and takes H in one order. That choice matters: for one Ru precursor, adding other cycles' carbon fragments cut the growth 7 to 600 times, and the precursor's own deposition thousands of times.", "rates": "Harmonic transition-state theory, on the adsorbates' own modes less a saddle's lowest, with those under 50 cm⁻¹ raised to that, and ideal gases with their full entropy. There's no tunnelling, and equivalent paths count once. Diffusion and a molecule's landing in its adsorbed state are assumed to have no barrier. An atom joins or leaves a solid, with no barrier, as a bare adatom. On a flat face a lone one usually lies well above the solid, so the last ligand may leave more easily at a real step or island. A metal atom can also do so with one of the face's O, as at a kink, and in a further run with one halogen. Either can give etching, which may or may not be real. Where DFT's layers of a compound film's own elements, or of Al or Zn, gather into islands, atoms also pass straight between those and the solids, which can speed etching as well as growth, though a step's values are a lone adatom's. Other atoms first have to leave theirs.", "simulation": "Our own mean-field rate equations, with 15 sites a nm² and nothing fitted to measurements, ran from the clean face for up to 100 cycles. Residues can go on building up for thousands, so even a growth that isn't marked as still changing may later fall, or stop. By-products never return, one with a metal, Si or B but no C or H leaves no faster than its vapour pressure in that functional allows (where it isn't also a reactant, and the calculated solids and 100 Pa of O2 can make it up; RPBE's is often many powers of ten above the others', and can give false etching), and the face keeps its structure. In a cycle, residues stay on top and block the face, and a solid that their chemical potentials favour is only noted. The precursor was also run by itself, on the steps that all its cycles on this face share, and once more with its metal's carbides, nitrides, oxides and phosphides free to grow and one atomic layer of the film within reach. Any carbon of its own can also become graphite, with no barrier, in a third such run, and in no other. In those three its own O, and its N except on a nitride, are crowded as its other fragments are. No other solid has a surface of its own, so the model can miss the growth of an oxide that ends a real window. The cycles ended sooner only where they repeated exactly, or were very slow to integrate. Any others are marked as still changing if their deposit varied by over 5% plus 0.005 atoms a nm² in the last 30, unless they swing. A swing's mean can depend on the time steps. Bare foreign adatoms that are under 1e-20 a site name no solid, unless the face also holds islands of them, or bare carbon chains.", "crowding": "A fragment's binding weakens as in DFT's layers of it, or of one with the same two or more atoms other than H, and steeply beyond the densest, which a small cell can make too sharp for a large ligand. Any other, and NH3, is raised by the layer's spreading pressure times its van der Waals footprint, and if it's volatile by at most its binding. Any attraction in DFT's layers is left out, unless single atoms gather into islands. A gas with a calculated vapour pressure counts as volatile above 1e-4 Pa, a sharp switch that can itself start or stop the growth. Only this cycle's own layers lend their curves, so another cycle on this face may crowd the same fragment differently. A molecule that may lie on top of the layer takes almost no room, so one that evaporates slowly can pile up past a layer. A metal complex's saddle is raised as its reactants are, and any other by the mean of its two sides. There are no hydrogen bonds between unlike species, so NH3 and H2O are hindered too much. In 5678 of our rev-vdW-DF2 calculations of a fragment or a saddle in a layer of another, made after this rule was chosen, the mean rise was 0.52 eV, and 0.80 eV by this rule, whose mean error was 0.50 eV (77% of the rises' mean size). 40% of those layers were of O, CO, Cl or F, and 75% on pure metals. A full layer can jam, since a step's products need their whole size in it, which can give a false lack of growth. Growth can be very sensitive to those sizes: making one residue 7% smaller cut one cycle's a hundredfold, and giving fragments that differ only in H their own sizes, in place of one, moved some onsets by over 200 K, in several functionals alike. The model also assumes that H crowds only H, that bare metal atoms crowd only each other, that a co-reactant's own O, N, halogen, Si, B, Al or Zn species crowd only each other (but for O beside a halide or oxide precursor), and that all the rest crowd each other. In DFT's layers those groups do crowd each other. The assumption stands in for a real layer's defects and for reactions on top of it, so the groups' amounts can add up to more than a real face holds. One further run has a single group. Where a layer was calculated in two cells, and its lone fragment binds more strongly in the wider one than in the narrower, that gain is left out, as is any smaller repulsion."}, "checks_against_measurements": ["This model missed our pass mark against published processes (70% of each outcome right, and temperatures within 50 K, better than guessing their median and 75% in order). So did an earlier version, whose cases guided its changes. It ran at its own doses, on flat faces, and is fitted to no case, but wasn't built blind to any. Growth counted, self-limited or not, at any temperature that the paper tried, unless one foreign solid stayed favoured. The figures are rev-vdW-DF2's. Its new cases are too few for a pass. Of 6 processes that grew the metal, it grew it in 3, but all of those are just old cases with one more dose. In 6 that grew an oxide or a nitride, it grew no metal, but nothing else either. For 7 precursors, its temperatures of decomposition were a mean 219 K from the published ones (42% of the absolute temperature; +162 K with its sign), or 120 K (23%; +40 K) if their carbon can become graphite, against 85 K for guessing their median. Many of the published ones are only upper bounds, and one is disputed. On the old cases, which are no test of the changes, it grew the metal in 19 of the 24 that did (RPBE in 4, and rev-vdW-DF2 in 2 if every adsorbate crowds every other), and wrongly in 3 of the 11 that didn't. It was off by 78 K (16%; +58 K) in 18 lowest reported temperatures of growth, against 47 K for guessing, and by 267 K (50%; +255 K) in 8 of decomposition, or 126 K (24%; +37 K) with graphite, against 86 K. Temperatures outside 50 to 650 °C count as those ends, and without graphite 9 of the 15 precursors didn't decompose below 650 °C. Most of the processes that grew the metal burn the ligands of Ru, Rh or Ir, and none confirms the model's growth from a chloride, or of a silicide or an aluminide.", "Against the tabulated enthalpies of 26 whole reactions of 12 precursors (halides, carbonyls and RuO₄), for each molecule of precursor, the mean absolute error was 1.57 eV (47% of the mean size) in rev-vdW-DF2, 1.59 (47%) in r²SCAN+rVV10, 1.94 (57%) in optB88-vdW and 1.76 (52%) in RPBE. Every one was too far uphill in every method, so the methods' spread doesn't show this error. VASP repeated three of them in all but RPBE, and was a further 0.05 to 0.36 eV uphill (2% to 13% of the error). In rev-vdW-DF2, 93 differences between them of over 0.3 eV (5.1 on average) were 15% off, and 95% had the right sign. So rev-vdW-DF2 missed our pass mark (0.5 eV and 15%). For 3 that burn two precursors' ligands, the mean absolute error was 5.53 eV (8.9% of the mean size) in rev-vdW-DF2, 4.46 (7.1%) in r²SCAN+rVV10, 5.67 (9.1%) in optB88-vdW and 4.88 (7.8%) in RPBE. So rev-vdW-DF2 missed our pass mark (the same).", "Against 15 barriers of small molecules on Ru, Rh, Ir and NiAl, derived from measurements (three are those of functionals that match molecular beams, one of them RPBE), the mean absolute error was 0.41 eV (46% of the mean size) in rev-vdW-DF2, 0.50 (55%) in r²SCAN+rVV10, 0.35 (39%) in optB88-vdW and 0.16 (18%) in RPBE. On average rev-vdW-DF2 put the 7 from the gas 0.56 eV (77%) too low, the 5 splittings on the surface 0.29 eV (31%) too low and the 3 recombinations 0.28 eV (22%) too high. In rev-vdW-DF2, 29 differences between them of over 0.2 eV (0.87 on average) were 58% off, and 86% had the right sign. So rev-vdW-DF2 missed our pass mark (0.2 eV and 25%, with differences under 50% off and 85% right in sign). RPBE met it. Trends between faces are barely tested. No measured case had a halogen, a precursor or a large ligand, or was on Mo or a silicide.", "Against 9 binding energies of H, O and small molecules on Ru, Rh and Ir, derived from measurements, the mean absolute error was 0.33 eV (29% of the mean size) in rev-vdW-DF2, 0.49 (43%) in r²SCAN+rVV10, 0.33 (29%) in optB88-vdW and 0.29 (25%) in RPBE. In rev-vdW-DF2, all of them were too strong. RPBE's error is mostly that of NH₃ and two alkanes, which it binds too weakly or not at all. In rev-vdW-DF2, 7 differences between them of over 0.2 eV (0.61 on average) were 25% off, and 100% had the right sign. So rev-vdW-DF2 missed our pass mark (0.2 eV and 25%, with differences under 50% off and 85% right in sign). Trends between faces are barely tested. No measured case had a halogen, a precursor or a large ligand, or was on Mo or a compound."], "this_network": {"fragments": 86, "steps": {"with a saddle": 123, "with no saddle on their lowest proposed path": 1, "with an estimated top": 3}, "layers": 12}, "how_steps_are_given": "Each functional's list is the reaction energy and the barrier (electronic, in eV), and log10 of the rate constant per second at 200, 300 and 400 °C. All are for the bare face, and count from reactants that lie apart, so crowding changes them. A rate is the constant times each reactant's coverage, and a landing's is for one site at its dose's pressure. The bonds and the prefactor are rev-vdW-DF2's, and the prefactor goes with the electronic barrier at 300 °C. The lists of fastest steps rank only scissions, chosen transfers and desorption, and not additions or most other reverse steps, which may be faster.", "cycle": {"simulation": "rev-vdW-DF2's at 400 °C", "outcome": "no growth of Mo, with solid C favoured", "route": "A closed route for one unit of film, which doesn't run at any useful rate. It's pieced together from the commonest steps in any of that simulation's cycles, with a preference for taking up a co-reactant and for ordinary by-products.", "net": {"reaction": "Mo(CH2CHCHCH2)3(g) + 3/2 (CH3)3CNH2(g) → Mo(s) + 3/2 CH3C(CH2)CH3(g) + 3 CH3CHCH2(g) + 3/2 CH3CN(g)", "electronic energy, and free energy at 200, 300 and 400 °C with each gas at 1 bar, in eV": {"rev-vdW-DF2": [0.72, -2.86, -3.55, -4.23], "r²SCAN+rVV10": [0.94, -2.65, -3.33, -4.01], "optB88-vdW": [0.57, -3.01, -3.7, -4.38], "RPBE": [-1.01, -4.6, -5.29, -5.96]}, "agreement": "The functionals agree on the sign at 300 °C, where they differ by up to 1.96 eV, or 49% of its mean size.", "by_other_methods": {"about": "Enthalpy at 298 K, partly from measurement. The gases and the solid's free atoms are in each method, in Gaussians, with rev-vdW-DF2's vibrations. The atoms condense by their elements' measured enthalpies of sublimation (CRC Handbook, 2000), and a compound forms from its elements in rev-vdW-DF2. It has no spin–orbit coupling, whose lowering of a heavy atom would put deposition further downhill. No rate or simulation uses it. Against the tabulated enthalpies of 12 reductions of gaseous halides and oxides by H₂, the mean absolute error was 0.46 eV (20% of the mean size) in ωB97M-V, 0.55 (23%) in ωB97M(2) and 0.35 (15%) in CCSD(T). So ωB97M-V missed our pass mark (0.5 eV and 15%). On the 26 reactions by which the slabs' methods were checked, the mean absolute error was 0.72 eV (21% of the mean size) in ωB97M-V, 0.85 (25%) in ωB97M(2) and 0.32 (9.4%) in CCSD(T). On the 3 that burn ligands, the mean absolute error was 1.68 eV (2.7% of the mean size) in ωB97M-V, 1.68 (2.7%) in ωB97M(2) and 0.32 (2.1%) in CCSD(T) (on the 1 that gave a value). No scored case had Rh or Ir.", "enthalpy_at_25_°C_eV": {"CCSD(T)": -0.29, "ωB97M-V": -0.81, "ωB97M(2)": 0.04}}}, "doses": [{"dose": "Mo(CH2CHCHCH2)3", "sum": "Mo(CH2CHCHCH2)3(g) → Mo(s) + 3 CH3CHCH2(g) + 3/2 C2*", "steps": [{"step": "Mo(CH2CHCHCH2)3(g) → Mo(CH2CHCHCH2)3*", "rev-vdW-DF2": [-6.94, 0.0, 3.7, 3.7, 3.6], "r²SCAN+rVV10": [-7.72, 0.0, 3.7, 3.7, 3.6], "optB88-vdW": [-6.38, 0.0, 3.7, 3.7, 3.6], "RPBE": [-3.65, 0.0, 3.7, 3.7, 3.6]}, {"step": "Mo(CH2CHCHCH2)3* → Mo(CH2CHCHCH2)2(CH2CHCCH2)* + H*", "rev-vdW-DF2": [-0.38, 0.52, 9.1, 9.9, 10.4], "r²SCAN+rVV10": [-0.42, 0.56, 8.7, 9.5, 10.1], "optB88-vdW": [-0.37, 0.55, 8.8, 9.6, 10.2], "RPBE": [-0.36, 0.55, 8.7, 9.6, 10.2], "bonds_at_the_saddle": "C–H 1.65 Å", "log10_prefactor": 14.4}, {"step": "Mo(CH2CHCHCH2)2(CH2CHCCH2)* → Mo(CH2CHCHCH2)2* + CH2CHCCH2*", "rev-vdW-DF2": [-0.36, 0.3, 10.4, 10.9, 11.2], "r²SCAN+rVV10": [-0.39, 0.3, 10.4, 10.9, 11.2], "optB88-vdW": [-0.43, 0.33, 10.1, 10.6, 11.0], "RPBE": [-0.52, 0.31, 10.3, 10.8, 11.1], "bonds_at_the_saddle": "Mo–C 3.28 Å", "log10_prefactor": 13.5}, {"step": "Mo(CH2CHCHCH2)2* → Mo(CH2CHCHCH2)(CH2CHCCH2)* + H*", "rev-vdW-DF2": [-0.32, 0.59, 8.1, 9.0, 9.6], "r²SCAN+rVV10": [-0.41, 0.62, 7.7, 8.7, 9.4], "optB88-vdW": [-0.28, 0.63, 7.7, 8.6, 9.3], "RPBE": [-0.23, 0.64, 7.5, 8.5, 9.2], "bonds_at_the_saddle": "C–H 1.67 Å", "log10_prefactor": 14.1}, {"step": "Mo(CH2CHCHCH2)(CH2CHCCH2)* → Mo(CH2CHCHCH2)* + CH2CHCCH2*", "rev-vdW-DF2": [-0.36, 0.72, 5.9, 7.2, 8.2], "r²SCAN+rVV10": [-0.39, 0.86, 4.4, 6.0, 7.2], "optB88-vdW": [-0.34, 0.63, 6.8, 8.0, 8.9], "RPBE": [-0.48, 0.67, 6.5, 7.7, 8.6], "bonds_at_the_saddle": "Mo–C 2.54 Å", "log10_prefactor": 13.6}, {"step": "Mo(CH2CHCHCH2)* → Mo* + CH2CHCHCH2*", "rev-vdW-DF2": [0.05, 0.66, 5.9, 7.2, 8.2], "r²SCAN+rVV10": [0.04, 0.72, 5.4, 6.8, 7.8], "optB88-vdW": [0.04, 0.56, 7.0, 8.1, 8.9], "RPBE": [0.0, 0.56, 7.0, 8.2, 9.0], "bonds_at_the_saddle": "Mo–C 2.94 Å", "log10_prefactor": 13.1}, {"step": "CH2CHCHCH2* → CH2CHCCH2* + H*", "rev-vdW-DF2": [-0.56, 0.35, 10.6, 11.1, 11.4], "r²SCAN+rVV10": [-0.62, 0.37, 10.4, 10.9, 11.3], "optB88-vdW": [-0.55, 0.38, 10.3, 10.8, 11.2], "RPBE": [-0.54, 0.38, 10.3, 10.8, 11.2], "bonds_at_the_saddle": "C–H 1.64 Å", "log10_prefactor": 14.2}, {"step": "CH2CHCCH2* → CH2CHCCH* + H*", "times": "3", "rev-vdW-DF2": [-0.73, 0.28, 11.3, 11.6, 11.9], "r²SCAN+rVV10": [-0.81, 0.28, 11.3, 11.6, 11.9], "optB88-vdW": [-0.67, 0.34, 10.6, 11.1, 11.5], "RPBE": [-0.69, 0.31, 11.0, 11.4, 11.7], "bonds_at_the_saddle": "C–H 1.49 Å", "log10_prefactor": 14.1}, {"step": "CH2CHCCH* → CHCHCCH* + H*", "times": "3", "rev-vdW-DF2": [-0.33, 0.51, 9.1, 9.9, 10.4], "r²SCAN+rVV10": [-0.38, 0.54, 8.8, 9.6, 10.2], "optB88-vdW": [-0.33, 0.54, 8.7, 9.5, 10.1], "RPBE": [-0.28, 0.55, 8.7, 9.5, 10.1], "bonds_at_the_saddle": "C–H 1.61 Å", "log10_prefactor": 14.3}, {"step": "CHCHCCH* → C2H2* + CHC*", "times": "3", "rev-vdW-DF2": [-0.95, 0.41, 8.9, 9.6, 10.1], "r²SCAN+rVV10": [-1.09, 0.4, 9.0, 9.7, 10.2], "optB88-vdW": [-0.95, 0.46, 8.4, 9.2, 9.8], "RPBE": [-0.97, 0.46, 8.4, 9.2, 9.8], "bonds_at_the_saddle": "C–C 1.85 Å", "log10_prefactor": 13.2}, {"step": "C2H2* → 2 CH*", "times": "3/2", "rev-vdW-DF2": [-0.02, 1.07, 2.5, 4.4, 5.8], "r²SCAN+rVV10": [-0.13, 1.07, 2.5, 4.4, 5.8], "optB88-vdW": [-0.04, 1.06, 2.6, 4.5, 5.8], "RPBE": [-0.05, 1.07, 2.5, 4.4, 5.8], "bonds_at_the_saddle": "C–C 2.02 Å", "log10_prefactor": 13.8}, {"step": "C2H2* → CHC* + H*", "times": "3/2", "rev-vdW-DF2": [-0.03, 1.07, 3.5, 5.3, 6.5], "r²SCAN+rVV10": [-0.08, 1.12, 3.0, 4.8, 6.1], "optB88-vdW": [-0.01, 1.1, 3.2, 5.0, 6.3], "RPBE": [0.01, 1.12, 3.0, 4.9, 6.2], "bonds_at_the_saddle": "C–H 1.69 Å", "log10_prefactor": 14.7}, {"step": "CHC* + CH* → CHCCH*", "times": "3", "rev-vdW-DF2": [0.78, 1.3, -0.9, 1.5, 3.2], "r²SCAN+rVV10": [0.92, 1.43, -2.2, 0.4, 2.3], "optB88-vdW": [0.83, 1.33, -1.2, 1.2, 3.0], "RPBE": [0.83, 1.33, -1.2, 1.2, 3.0], "bonds_at_the_saddle": "C–C 1.96 Å", "log10_prefactor": 12.9}, {"step": "CHC* → C2* + H*", "times": "3/2", "rev-vdW-DF2": [-0.15, 1.0, 3.8, 5.5, 6.6], "r²SCAN+rVV10": [-0.21, 1.02, 3.6, 5.3, 6.5], "optB88-vdW": [-0.14, 1.05, 3.3, 5.1, 6.3], "RPBE": [-0.1, 1.05, 3.3, 5.0, 6.3], "bonds_at_the_saddle": "C–H 1.39 Å", "log10_prefactor": 14.3}, {"step": "CHCCH* + H* → CH2CCH*", "times": "3", "rev-vdW-DF2": [0.33, 1.02, 2.4, 4.3, 5.6], "r²SCAN+rVV10": [0.42, 1.08, 1.7, 3.7, 5.2], "optB88-vdW": [0.25, 1.06, 2.0, 4.0, 5.4], "RPBE": [0.17, 1.02, 2.4, 4.3, 5.6], "bonds_at_the_saddle": "C–H 1.44 Å", "log10_prefactor": 13.3}, {"step": "CH2CCH* + H* → CH3CCH*", "times": "3", "rev-vdW-DF2": [-0.11, 0.55, 7.2, 8.3, 9.0], "r²SCAN+rVV10": [-0.1, 0.6, 6.7, 7.8, 8.6], "optB88-vdW": [-0.16, 0.58, 6.9, 8.0, 8.8], "RPBE": [-0.22, 0.56, 7.1, 8.2, 9.0], "bonds_at_the_saddle": "C–H 1.64 Å", "log10_prefactor": 13.1}, {"step": "CH3CCH* + H* → CH3CHCH*", "times": "3", "note": "Its lowest proposed path had no saddle. Any further barrier is the height of a pose on that path over the lowest one.", "rev-vdW-DF2": [1.19, 1.19, -0.2, 2.3, 4.0], "r²SCAN+rVV10": [1.3, 1.3, -1.4, 1.2, 3.1], "optB88-vdW": [1.16, 1.16, 0.1, 2.5, 4.2], "RPBE": [1.14, 1.14, 0.4, 2.7, 4.3], "log10_prefactor": 12.7}, {"step": "CH3CHCH* + H* → CH3CHCH2*", "times": "3", "rev-vdW-DF2": [0.51, 0.92, 3.2, 5.0, 6.2], "r²SCAN+rVV10": [0.56, 1.0, 2.4, 4.2, 5.6], "optB88-vdW": [0.48, 0.92, 3.2, 4.9, 6.2], "RPBE": [0.47, 0.89, 3.4, 5.1, 6.3], "bonds_at_the_saddle": "C–H 1.61 Å", "log10_prefactor": 13.0}, {"step": "CH3CHCH2* → CH3CHCH2(g)", "times": "3", "rev-vdW-DF2": [1.74, 1.74, -0.9, 2.4, 4.6], "r²SCAN+rVV10": [1.98, 1.98, -3.4, 0.3, 2.8], "optB88-vdW": [1.62, 1.62, 0.3, 3.4, 5.5], "RPBE": [0.72, 0.72, 10.0, 11.3, 12.2], "log10_prefactor": 17.6}, {"step": "Mo* → Mo(s)", "reaction_energy_eV": {"rev-vdW-DF2": -1.12, "r²SCAN+rVV10": -1.18, "optB88-vdW": -1.03, "RPBE": -0.99}}]}, {"dose": "(CH3)3CNH2", "sum": "3/2 (CH3)3CNH2(g) + 3/2 C2* → 3/2 CH3C(CH2)CH3(g) + 3/2 CH3CN(g)", "steps": [{"step": "(CH3)3CNH2(g) → (CH3)3CNH2*", "times": "3/2", "rev-vdW-DF2": [-1.34, 0.0, 5.0, 4.9, 4.9], "r²SCAN+rVV10": [-1.49, 0.0, 5.0, 4.9, 4.9], "optB88-vdW": [-1.4, 0.0, 5.0, 4.9, 4.9], "RPBE": [-0.36, 0.0, 4.2, 3.8, 3.5]}, {"step": "(CH3)3CNH2* → (CH3)3CNH* + H*", "times": "3/2", "rev-vdW-DF2": [-0.88, 0.67, 7.3, 8.3, 8.9], "r²SCAN+rVV10": [-0.97, 0.68, 7.2, 8.2, 8.9], "optB88-vdW": [-0.83, 0.75, 6.5, 7.6, 8.4], "RPBE": [-0.57, 0.92, 4.7, 6.1, 7.1], "bonds_at_the_saddle": "N–H 1.34 Å", "log10_prefactor": 14.2}, {"step": "(CH3)3CNH* → (CH3)3CN* + H*", "times": "3/2", "rev-vdW-DF2": [-1.12, 0.32, 11.5, 11.9, 12.1], "r²SCAN+rVV10": [-1.22, 0.32, 11.5, 11.9, 12.1], "optB88-vdW": [-1.13, 0.36, 11.1, 11.5, 11.8], "RPBE": [-1.04, 0.35, 11.2, 11.6, 11.9], "bonds_at_the_saddle": "N–H 1.27 Å", "log10_prefactor": 14.6}, {"step": "(CH3)3CN* → CH3C(CH2)(CH3)N* + H*", "times": "3/2", "rev-vdW-DF2": [-0.26, 0.86, 5.0, 6.4, 7.3], "r²SCAN+rVV10": [-0.32, 0.9, 4.6, 6.0, 7.0], "optB88-vdW": [-0.15, 0.95, 4.1, 5.6, 6.7], "RPBE": [-0.01, 1.01, 3.5, 5.1, 6.2], "bonds_at_the_saddle": "C–H 1.56 Å", "log10_prefactor": 14.0}, {"step": "CH3C(CH2)(CH3)N* → CH3C(CH2)CH3* + N*", "times": "3/2", "rev-vdW-DF2": [-0.36, 0.66, 6.8, 8.0, 8.8], "r²SCAN+rVV10": [-0.44, 0.67, 6.7, 7.9, 8.7], "optB88-vdW": [-0.36, 0.67, 6.8, 7.9, 8.8], "RPBE": [-0.37, 0.68, 6.7, 7.8, 8.7], "bonds_at_the_saddle": "C–N 2.00 Å", "log10_prefactor": 13.8}, {"step": "CH3C(CH2)CH3* → CH3C(CH2)CH3(g)", "times": "3/2", "rev-vdW-DF2": [1.6, 1.6, 0.5, 3.5, 5.5], "r²SCAN+rVV10": [1.81, 1.81, -1.8, 1.6, 3.9], "optB88-vdW": [1.51, 1.51, 1.4, 4.2, 6.2], "RPBE": [0.38, 0.38, 13.0, 13.1, 13.1], "log10_prefactor": 17.5}, {"step": "C2* → 2 C*", "times": "3/2", "rev-vdW-DF2": [0.13, 1.78, -5.2, -2.0, 0.3], "r²SCAN+rVV10": [0.1, 1.82, -5.6, -2.3, 0.1], "optB88-vdW": [0.21, 1.78, -5.1, -1.9, 0.4], "RPBE": [0.35, 1.74, -4.7, -1.5, 0.7], "bonds_at_the_saddle": "C–C 2.06 Å", "log10_prefactor": 13.7}, {"step": "C* + H* → CH*", "times": "3/2", "rev-vdW-DF2": [0.01, 1.12, 1.5, 3.6, 5.0], "r²SCAN+rVV10": [0.03, 1.21, 0.5, 2.7, 4.3], "optB88-vdW": [-0.04, 1.13, 1.4, 3.5, 4.9], "RPBE": [-0.16, 1.08, 1.9, 3.9, 5.3], "bonds_at_the_saddle": "C–H 1.53 Å", "log10_prefactor": 13.4}, {"step": "C* + N* → CN*", "times": "3/2", "rev-vdW-DF2": [0.51, 1.96, -7.7, -4.1, -1.5], "r²SCAN+rVV10": [0.58, 2.09, -9.1, -5.2, -2.5], "optB88-vdW": [0.52, 1.95, -7.5, -4.0, -1.4], "RPBE": [0.43, 1.84, -6.4, -3.0, -0.6], "bonds_at_the_saddle": "C–N 1.88 Å", "log10_prefactor": 13.2}, {"step": "CN* + CH* → CHCN*", "times": "3/2", "rev-vdW-DF2": [0.94, 1.39, -1.6, 0.9, 2.8], "r²SCAN+rVV10": [1.07, 1.52, -3.1, -0.2, 1.7], "optB88-vdW": [0.98, 1.41, -1.9, 0.7, 2.6], "RPBE": [0.98, 1.42, -2.0, 0.7, 2.5], "bonds_at_the_saddle": "C–C 1.97 Å", "log10_prefactor": 13.1}, {"step": "CHCN* + H* → CH2CN*", "times": "3/2", "rev-vdW-DF2": [0.28, 0.97, 2.9, 4.7, 6.0], "r²SCAN+rVV10": [0.36, 1.02, 2.3, 4.2, 5.6], "optB88-vdW": [0.18, 1.0, 2.6, 4.5, 5.8], "RPBE": [0.18, 0.96, 3.0, 4.8, 6.0], "bonds_at_the_saddle": "C–H 1.45 Å", "log10_prefactor": 13.2}, {"step": "CH2CN* + H* → CH3CN*", "times": "3/2", "rev-vdW-DF2": [-0.23, 0.69, 6.0, 7.3, 8.3], "r²SCAN+rVV10": [-0.18, 0.78, 5.2, 6.6, 7.6], "optB88-vdW": [-0.26, 0.73, 5.6, 7.0, 8.0], "RPBE": [-0.41, 0.63, 6.7, 7.9, 8.7], "bonds_at_the_saddle": "C–H 1.61 Å", "log10_prefactor": 13.4}, {"step": "CH3CN* → CH3CN(g)", "times": "3/2", "rev-vdW-DF2": [3.22, 3.22, -16.6, -10.7, -6.6], "r²SCAN+rVV10": [3.49, 3.49, -19.5, -13.1, -8.6], "optB88-vdW": [3.1, 3.1, -15.4, -9.7, -5.7], "RPBE": [2.25, 2.25, -6.2, -2.1, 0.7], "log10_prefactor": 17.6}]}]}, "competing_reactions": {"fastest_steps_of_each_reactant_and_ligand": {"Mo(CH2CHCHCH2)3*": [{"step": "Mo(CH2CHCHCH2)3* → Mo(CH2CHCHCH2)2(CH2CHCCH2)* + H*", "values": "as above"}, {"step": "Mo(CH2CHCHCH2)3* → Mo(CH2CHCHCH2)2* + CH2CHCHCH2*", "rev-vdW-DF2": [-0.17, 0.88, 4.5, 6.1, 7.3], "r²SCAN+rVV10": [-0.2, 0.94, 3.8, 5.6, 6.8], "optB88-vdW": [-0.26, 0.84, 4.9, 6.5, 7.6], "RPBE": [-0.35, 0.78, 5.6, 7.0, 8.0], "bonds_at_the_saddle": "Mo–C 3.18 Å", "log10_prefactor": 13.9}, {"step": "Mo(CH2CHCHCH2)3* → Mo(CH2CHCHCH2)3(g)", "rev-vdW-DF2": [6.94, 6.94, -58.4, -44.8, -35.3], "r²SCAN+rVV10": [7.72, 7.72, -66.8, -51.7, -41.1], "optB88-vdW": [6.38, 6.38, -52.4, -39.8, -31.0], "RPBE": [3.65, 3.65, -23.3, -15.8, -10.6], "log10_prefactor": 16.2}], "(CH3)3CNH2*": [{"step": "(CH3)3CNH2* → (CH3)3CNH* + H*", "values": "as above"}, {"step": "(CH3)3CNH2* → CH3C(CH2)(CH3)NH2* + H*", "rev-vdW-DF2": [-0.56, 0.64, 6.9, 7.8, 8.5], "r²SCAN+rVV10": [-0.65, 0.66, 6.7, 7.7, 8.3], "optB88-vdW": [-0.47, 0.72, 6.0, 7.1, 7.9], "RPBE": [-0.25, 0.87, 4.5, 5.8, 6.8], "bonds_at_the_saddle": "C–H 1.54 Å", "log10_prefactor": 13.4}, {"step": "(CH3)3CNH2* → (CH3)3CNH2(g)", "rev-vdW-DF2": [1.34, 1.34, 3.3, 5.6, 7.2], "r²SCAN+rVV10": [1.49, 1.49, 1.7, 4.3, 6.1], "optB88-vdW": [1.4, 1.4, 2.7, 5.1, 6.8], "RPBE": [0.36, 0.36, 13.0, 13.1, 13.1], "log10_prefactor": 17.4}], "CH2CHCHCH2*": [{"step": "CH2CHCHCH2* → CH2CHCCH2* + H*", "values": "as above"}, {"step": "CH2CHCHCH2* → CH2CHCHCH2(g)", "rev-vdW-DF2": [2.9, 2.9, -13.1, -7.6, -3.7], "r²SCAN+rVV10": [3.27, 3.27, -17.0, -10.8, -6.5], "optB88-vdW": [2.67, 2.67, -10.7, -5.6, -2.0], "RPBE": [1.49, 1.49, 1.9, 4.8, 6.8], "log10_prefactor": 17.9}]}, "the_precursor_alone": {"about": "One dose and purge of the precursor on the clean face at 400 °C, in rev-vdW-DF2's simulation.", "gases_given_off_less_taken_up_per_nm2": {"H2(g)": 11, "Mo(CH2CHCHCH2)3(g)": -1.2, "CH2CHCHCH2(g)": 0.034}, "left_on_each_nm2": {"C2*": 6.7, "C*": 0.86}, "one_of_its_routes": "Mo(CH2CHCHCH2)3(g) → Mo(s) + 9 H2(g) + 6 C2*", "steps": [{"step": "Mo(CH2CHCHCH2)3(g) → Mo(CH2CHCHCH2)3*", "values": "as above"}, {"step": "Mo(CH2CHCHCH2)3* → Mo(CH2CHCHCH2)2(CH2CHCCH2)* + H*", "values": "as above"}, {"step": "Mo(CH2CHCHCH2)2(CH2CHCCH2)* → Mo(CH2CHCHCH2)2* + CH2CHCCH2*", "values": "as above"}, {"step": "Mo(CH2CHCHCH2)2* → Mo(CH2CHCHCH2)(CH2CHCCH2)* + H*", "values": "as above"}, {"step": "Mo(CH2CHCHCH2)(CH2CHCCH2)* → Mo(CH2CHCHCH2)* + CH2CHCCH2*", "values": "as above"}, {"step": "Mo(CH2CHCHCH2)* → Mo* + CH2CHCHCH2*", "values": "as above"}, {"step": "CH2CHCHCH2* → CH2CHCCH2* + H*", "values": "as above"}, {"step": "CH2CHCCH2* → CH2CHCCH* + H*", "times": "3", "values": "as above"}, {"step": "CH2CHCCH* → CHCHCCH* + H*", "times": "3", "values": "as above"}, {"step": "CHCHCCH* → C2H2* + CHC*", "times": "3", "values": "as above"}, {"step": "C2H2* → CHC* + H*", "times": "3", "values": "as above"}, {"step": "CHC* → C2* + H*", "times": "6", "values": "as above"}, {"step": "2 H* → H2*, with no saddle by assumption", "times": "9", "note": "Many starts of H2* fell apart as they relaxed on the learned potential PET-MAD, so the simulation lets it split and rejoin with no saddle, beside any path that has one. DFT didn't test that.", "reaction_energy_eV": {"rev-vdW-DF2": 1.01, "r²SCAN+rVV10": 1.13, "optB88-vdW": 0.99, "RPBE": 0.95}}, {"step": "H2* → H2(g)", "times": "9", "rev-vdW-DF2": [0.4, 0.4, 10.5, 11.1, 11.6], "r²SCAN+rVV10": [0.49, 0.49, 9.5, 10.3, 10.9], "optB88-vdW": [0.35, 0.35, 11.0, 11.6, 11.9], "RPBE": [0.21, 0.21, 12.6, 12.8, 13.0], "log10_prefactor": 14.7}, {"step": "Mo* → Mo(s)", "values": "as above"}]}, "by_thermodynamics": {"about": "Each reactant's most favourable overall reaction by itself or with the film, whatever its rate, among the calculated solids and this network's gases, by rev-vdW-DF2's free energy at 300 °C.", "Mo(CH2CHCHCH2)3": {"reaction": "23 Mo(s) + Mo(CH2CHCHCH2)3(g) → 12 Mo2C(s) + 9 H2(g)", "electronic energy, and free energy at 200, 300 and 400 °C with each gas at 1 bar, in eV": {"rev-vdW-DF2": [-8.27, -14.92, -15.85, -16.83], "r²SCAN+rVV10": [-6.87, -13.52, -14.46, -15.43], "optB88-vdW": [-7.61, -14.26, -15.19, -16.16], "RPBE": [-5.24, -11.89, -12.82, -13.8]}, "agreement": "The functionals agree on the sign at 300 °C, where they differ by up to 3.03 eV, or 21% of its mean size."}, "(CH3)3CNH2": {"reaction": "10 Mo(s) + (CH3)3CNH2(g) → 4 Mo2C(s) + Mo2N(s) + 11/2 H2(g)", "electronic energy, and free energy at 200, 300 and 400 °C with each gas at 1 bar, in eV": {"rev-vdW-DF2": [-1.01, -4.74, -5.25, -5.78], "r²SCAN+rVV10": [-0.18, -3.91, -4.42, -4.95], "optB88-vdW": [-0.9, -4.63, -5.13, -5.66], "RPBE": [0.59, -3.14, -3.65, -4.18]}, "agreement": "The functionals agree on the sign at 300 °C, where they differ by up to 1.60 eV, or 35% of its mean size."}}, "decomposition_in_the_gas": {"method": "Single points in Gaussian bases in our DFT code, on PBE0-D3(BJ) structures, for the single steps that a search with the learned potential OrbMol-v2 found likeliest. Saddles have transition-state theory's rates, and bonds that break without one a ceiling, from rejoining at every collision. The rates are for 10 Pa of the vapour in 100 Pa of N2, and are forward ones alone, so less is lost where the products rejoin. Surfaces, chains and routes of several steps aren't counted, and can be far faster. Against 5 measured rates of silanes' and aluminium alkyls' eliminations at high pressure, the rates were off by a mean factor of 18.1 in ωB97M-V, 19.8 in PBE0-D3(BJ) and 86.0 in r²SCAN-D4. As free-energy barriers, in ωB97M-V, 8 differences between them of over 0.2 eV (0.68 on average) were 29% off, and 100% had the right sign. So ωB97M-V missed our pass mark (tenfold, with differences under 50% off and 85% right in sign). No transition metal's rate was checked, nor the slowing at low pressure. These rates aren't in the simulation.", "Mo(CH2CHCHCH2)3": {"fastest_at_400_°C": "Mo(CH2CHCHCH2)3 → Mo(CH2CHCHCH2)2 + CH2CHCHCH2", "doubts": ["Some of these results are doubtful; see the notes after them."], "log10 of a ceiling on the calculated channels' forward rate per second at 200, 300 and 400 °C": {"ωB97M-V": [4.3, 6.0, 6.5], "PBE0-D3(BJ)": [4.0, 5.9, 6.5], "r²SCAN-D4": [4.0, 5.9, 6.5], "ωB97M(2)": [-1.0, 2.9, 5.4], "CCSD(T)": [1.0, 4.5, 6.1]}, "notes_on_the_results": {"doubts": ["The fastest channel, Mo(CH2CHCHCH2)3 → Mo(CH2CHCHCH2)2 + CH2CHCHCH2, needs a change of spin, so its real rate may be lower by many powers of ten.", "ωB97M-V's energy of Mo(CH2CHCHCH2)3 → Mo(CH2CHCHCH2)2 + CH2CHCHCH2 is 32 kJ/mol below CCSD(T)'s 198 (both electronic), so the main value is unsure.", "The energy of Mo(CH2CHCHCH2)3 → Mo(CH2CHCHCH2)2 + CH2CHCHCH2 by ωB97M(2) lies 47 kJ/mol outside the other functionals' 165 to 169 (all electronic). Either side may be wrong."]}}, "(CH3)3CNH2": {"fastest_at_400_°C": "(CH3)3CNH2 → CH3C(CH3)NH2 + CH3", "log10 of a ceiling on the calculated channels' forward rate per second at 200, 300 and 400 °C": {"ωB97M-V": [-17.9, -11.6, -7.0], "PBE0-D3(BJ)": [-16.1, -9.9, -5.6], "r²SCAN-D4": [-13.8, -7.9, -3.9], "ωB97M(2)": [-18.6, -12.3, -7.6], "CCSD(T)": [-18.3, -11.8, -7.1]}}}}, "simulated_growth": {"about": "Simulated every 25 °C. Growth is the metal's atoms a nm² in the last cycle, and counts from 0.15. It's unlimited, as in chemical vapour deposition, if it's over 30 or if a dose of the precursor by itself still deposits over a quarter as much after 200 to 1,900 s of it, on the shared steps, which lack any traps or routes that this cycle's add. That deposit may then still be changing, by tenfold or more. What one reactant deposits otherwise is named at about that share, and etching is a net loss of the metal. Such rates assume an endless supply of gas. Self-limited growth needn't be saturated, since the cycle may clear the residues that stop a reactant by itself. A window is where growth is self-limited, the metal's share of the deposit is within 9 at.% of the film's, the precursor doesn't go on depositing with its residues, and no foreign solid is named. One is named only if it's favoured at the end of every dose (in unlimited growth, of the precursor's), among the elements and the incomplete set of compounds, nearly all binary, that were calculated. The face also has to hold over one atom a nm² of each of its foreign elements, even if only in whole ligands, so a solid may be favoured within a window too. Of several, the one that gains most for each of its atoms is named, though another may be more stable. All four functionals put every checked deposition from a halide, a carbonyl or RuO4 too far uphill, by about half of its enthalpy's mean size, so a lack of growth, or etching, may be false even where they agree.", "doubt": "As the precursor lands, a ligand already lets go of much of its hold on the metal, so its binding includes that, and its first barriers aren't those of the whole molecule. Whether a search finds such a form is partly chance, and can make similar precursors' binding differ by over 2 eV. The precursor's carbon has no sink in the model's main runs, so any that stays shuts the face, and limits the growth by assumption. A lack of deposition by the precursor alone, or a window's upper end, is therefore no sign that it's stable. In the other limit, if its carbon can also become graphite with no barrier, which may be too easy, the precursor alone first goes on depositing at 125 °C in rev-vdW-DF2. Only bare C atoms and chains become graphite, so any other fragments can jam the face, and delay that by over 100 K.", "rev-vdW-DF2": {"outcomes": {"50 to 175 °C": "no growth of Mo, with solid MoC favoured", "200 to 650 °C": "no growth of Mo, with solid C favoured"}, "°C": [100, 150, 200, 250, 300, 350, 400], "Mo in a cycle": [0, 0, 0, 0, 0, 0, 0], "Mo from the precursor alone, with no sink for its carbon": [0.028, 0, 0, 0, 0, 0, 0], "Mo from the precursor alone, if its residues can form solids, and its carbon graphite, with no barrier": [0.13, 3.5, 5.6, 1800, 140000, 130000, 130000], "C left in broken ligands by its first dose": [9.1, 14, 14, 14, 14, 14, 14], "at_400_°C_where_the_cycles_give_no_growth": {"left_on_each_nm2": {"C2*": 6.7, "C*": 0.86}, "most_limiting_step": "The face is still slowly filling with C, of which the doses remove less than they bring."}}, "r²SCAN+rVV10": {"outcomes": {"50 to 200 °C": "no growth of Mo, with solid MoC favoured", "225 to 650 °C": "no growth of Mo, with solid C favoured"}, "°C": [100, 150, 200, 250, 300, 350, 400], "Mo in a cycle": [0, 0, 0, 0, 0, 0, 0], "Mo from the precursor alone, with no sink for its carbon": [0, 0, 0, 0, 0, 0, 0], "Mo from the precursor alone, if its residues can form solids, and its carbon graphite, with no barrier": [0, 3.4, 3.5, 8.1, 1800, 130000, 130000], "C left in broken ligands by its first dose": [8.7, 11, 14, 14, 14, 14, 14], "at_400_°C_where_the_cycles_give_no_growth": {"left_on_each_nm2": {"C2*": 6.9, "C*": 0.39}, "most_limiting_step": "The face is still slowly filling with C, of which the doses remove less than they bring."}}, "optB88-vdW": {"outcomes": {"50 to 150 °C": "no growth of Mo, with solid MoC favoured", "175 to 650 °C": "no growth of Mo, with solid C favoured"}, "°C": [100, 150, 200, 250, 300, 350, 400], "Mo in a cycle": [0, 0, 0, 0, 0, 0, 0], "Mo from the precursor alone, with no sink for its carbon": [0, 0, 0, 0, 0, 0, 0], "Mo from the precursor alone, if its residues can form solids, and its carbon graphite, with no barrier": [2.7, 3.7, 780, 15000, 120000, 130000, 130000], "C left in broken ligands by its first dose": [14, 14, 14, 14, 14, 14, 14], "at_400_°C_where_the_cycles_give_no_growth": {"left_on_each_nm2": {"C2*": 6.6, "C*": 1.0}, "most_limiting_step": "The face is still slowly filling with C, of which the doses remove less than they bring."}}, "RPBE": {"outcomes": {"50 to 125 °C": "no growth of Mo, with solid Mo2C favoured", "150 to 650 °C": "no growth of Mo, with solid C favoured"}, "°C": [100, 150, 200, 250, 300, 350, 400], "Mo in a cycle": [0, 0, 0, 0, 0, 0, 0], "Mo from the precursor alone, with no sink for its carbon": [0, 0, 0, 0, 0, 0, 0], "Mo from the precursor alone, if its residues can form solids, and its carbon graphite, with no barrier": [4.9, 120, 2100, 20000, 110000, 130000, 130000], "C left in broken ligands by its first dose": [12, 12, 12, 12, 12, 12, 12], "at_400_°C_where_the_cycles_give_no_growth": {"left_on_each_nm2": {"C2*": 5.8, "C*": 0.96}, "most_limiting_step": "The face is still slowly filling with C, of which the doses remove less than they bring."}}, "rev-vdW-DF2, if every adsorbate crowds every other": {"50 to 100 °C": "no growth of Mo, with solid MoC favoured", "125 to 650 °C": "no growth of Mo, with solid C favoured"}}, "one_simulated_cycle": {"about": "Cycle 100 of rev-vdW-DF2's simulation at 400 °C, on each nm². Only the largest amounts are given.", "doses": [{"dose": "Mo(CH2CHCHCH2)3", "gases_given_off_less_taken_up": {}, "left_after_its_purge": {"C2*": 6.7, "C*": 0.86}}, {"dose": "(CH3)3CNH2", "gases_given_off_less_taken_up": {}, "left_after_its_purge": {"C2*": 6.7, "C*": 0.86}}]}, "simulated_window_up_to_400_°C": {"rev-vdW-DF2": "none", "r²SCAN+rVV10": "none", "optB88-vdW": "none", "RPBE": "none", "agreement": "No functional has one.", "rev-vdW-DF2, if every adsorbate crowds every other": "none"}}